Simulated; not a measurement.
{"formula": "K3Ag2PdCl9", "space_group": "P-3m1", "property": "electric field gradients and quadrupole couplings", "method": {"name": "r²SCAN+rVV10", "program": "dft", "known_error": "In our tests on 74 crystals, 83 quadrupole couplings of various elements lay typically 10% from the measured ones, and within 25% four times in five, though small ones can be far off."}, "notes": ["The gradients are for atoms at rest. Vzz is the tensor's principal value of largest size. A coupling is the size of eQVzz/h, for the isotope's tabulated quadrupole moment Q (Stone, IAEA, INDC(NDS)-0833, 2021). A site's number counts its element's sites in the structure's order.", "The remaining notes are on the crystal's structure and ground state.", "r²SCAN+rVV10 puts Cu's and Ag's filled d levels too high, so such a compound's gap is typically 1 to 2 eV too narrow, and can close."], "caution": "Some of these results are doubtful; see the notes after them.", "structure": {"cell": {"a": 7.079, "c": 8.606}, "sites": [["K", "1a", 0, 0, 0], ["K", "2d", "1/3", "2/3", 0.3106], ["Ag", "2d", "1/3", "2/3", 0.8258], ["Pd", "1b", 0, 0, 0.5], ["Cl", "3e", 0.5, 0, 0], ["Cl", "6i", 0.1598, 0.8402, 0.659]], "relaxed_in": "r²SCAN+rVV10", "starting_structure": "a calculated one from the Alexandria database"}, "values": {"sites": {"K1": {"Vzz_1e21_V_per_m2": 0.23, "asymmetry": 0.0, "isotope": "39K", "quadrupole_coupling_size_MHz": 0.334, "highest_NQR_line_MHz": 0.167}, "K2": {"Vzz_1e21_V_per_m2": -0.24, "asymmetry": 0.0, "isotope": "39K", "quadrupole_coupling_size_MHz": 0.357, "highest_NQR_line_MHz": 0.179}, "Ag": {"Vzz_1e21_V_per_m2": 0.5, "asymmetry": 0.0}, "Pd": {"Vzz_1e21_V_per_m2": null}, "Cl1": {"Vzz_1e21_V_per_m2": 15.2, "asymmetry": 0.02, "Vzz_axis": "towards a neighbouring Ag", "isotope": "35Cl", "quadrupole_coupling_size_MHz": 30.0, "highest_NQR_line_MHz": 15.0}, "Cl2": {"Vzz_1e21_V_per_m2": 24.3, "asymmetry": 0.0, "Vzz_axis": "along its bonds to Ag and Pd", "isotope": "35Cl", "quadrupole_coupling_size_MHz": 48.0, "highest_NQR_line_MHz": 24.0}}}, "ground_state": {"method": "r²SCAN+rVV10", "program": "dft", "energy_above_hull_meV_per_atom": 6, "magnetic_order": "none"}, "notes_on_the_results": {"notes": ["In 10²¹ V/m², Vzz comes out as +0.01 (asymmetry 0.00) at Pd. That isn't given as a value, since it's what is left of large parts that cancel, on which our codes have disagreed.", "By Löwdin's projections, Cl1's p orbital along the axis of Vzz holds 1.72 electrons, and the two across it 1.96 each on average; Cl2's p orbital along the axis of Vzz holds 1.58 electrons, and the two across it 1.96 each on average. These counts move charge from anions to cations, so they compare only between sites with like neighbours, and to about 0.03 electron. In our tests such counts followed large changes of a gradient, but not always those of about 10%.", "At K1, K2 and Ag, a coarser mesh of k-points may change the gradient by up to a quarter, or by 0.04 × 10²¹ V/m² where it is small."]}, "run_times": {"this_property": ["r²SCAN+rVV10 single point with electric field gradients, 2 runs (15 atoms): 10 s (288 k-points) and 23 s (486 k-points) on 16 vCPUs (Intel Xeon).", "r²SCAN+rVV10 single point (15 atoms, 288 k-points): 18 s on 16 vCPUs (Intel Xeon).", "Together these used 14 vCPU-minutes."]}}